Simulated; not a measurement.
{"formula": "Sr2MnTeO6", "space_group": "I4/m", "property": "phonon spectrum", "method": {"name": "harmonic phonons by finite displacements in r²SCAN+U", "program": "Our DFT code for the forces and phonopy 4.13 for the interpolation, with our own scripts for the force constants and sums", "known_error": "In our tests of r²SCAN, 11 of 136 crystals with a measured structure had an imaginary mode, and in 7 crystals whose lowest mode was at 20i to 73i cm⁻¹, VASP's lay within 9 cm⁻¹ of it."}, "notes": ["The force constants are from frozen waves at 4 distinct wavevectors, on a superlattice that is at least 11 Å across.", "The LO–TO splitting is from Born charges and ε∞ found by perturbation theory in our DFT code with PBEsol+U, on the crystal as relaxed in PBEsol+U, with a U of 3.9 eV on Mn, so the longitudinal modes and the highest frequency are less sure than the rest.", "The optical frequencies at Γ are without the shift of the longitudinal modes.", "The zone's boundary is listed only where a wave doubles the cell.", "The dispersion's lines are in the reciprocal axes of the conventional cell, and run from Γ up to the wave that doubles the primitive cell. A point with * is interpolated, which is least sure for the lowest branches, and can make a real mode imaginary. At ζ = 0 the longitudinal modes have their shift for that direction. A mode with * that lies below the lowest calculated one may be the interpolation's own error.", "A negative frequency is an imaginary one.", "Wavevectors q are in the reciprocal axes of the conventional cell.", "The values leave out spin–orbit coupling.", "The remaining notes are on the crystal's structure and ground state.", "In our tests on oxides of divalent Mn or Ni, the gap in r²SCAN with a U was mostly too narrow, by up to 1.8 eV.", "r²SCAN+U can choose the wrong magnetic order, or give one to a crystal that really has none."], "caution": "Some of these results are doubtful; see the notes after them.", "values": {"has_imaginary_modes": true, "most_imaginary_frequency_cm-1": -43, "most_imaginary_at": "Γ", "highest_frequency_cm-1": 721, "optical_frequencies_at_gamma_cm-1": [-43, -43, 130, 130, 137, 137, 144, 160, 196, 220, 220, 227, 267, 267, 292, 366, 366, 371, 406, 406, 417, 567, 569, 637, 637, 638, 686], "highest_longitudinal_frequency_at_gamma_cm-1": 709, "frequencies_at_zone_boundary_cm-1": {"q = (1/2, 1/2, 0)": [-35, 85, 102, 111, 115, 125, 135, 140, 150, 163, 201, 205, 213, 227, 227, 284, 294, 300, 368, 379, 400, 403, 439, 458, 568, 638, 638, 644, 673, 701], "q = (1/2, 0, 1/2)": [74, 77, 91, 94, 110, 113, 141, 143, 156, 160, 190, 195, 223, 227, 239, 258, 286, 309, 370, 380, 386, 395, 439, 453, 608, 608, 609, 613, 686, 721], "q = (0, 0, 1)": [89, 89, 89, 89, 101, 131, 131, 137, 168, 197, 197, 209, 209, 215, 216, 287, 287, 302, 369, 369, 392, 392, 441, 471, 575, 638, 638, 642, 671, 708]}, "dispersion_cm-1": {"(ζ, 0, 0)": {"ζ = 0": [-43, -43, 0, 0, 0, 130, 137, 137, 144, 160, 161, 196, 220, 227, 259, 267, 277, 292, 366, 371, 406, 406, 417, 436, 567, 569, 637, 638, 686, 709], "ζ = 1/2*": [74, 76, 94, 104, 104, 122, 139, 148, 149, 161, 164, 202, 219, 232, 242, 273, 296, 296, 367, 369, 390, 402, 444, 447, 589, 607, 614, 638, 683, 714], "ζ = 1": [89, 89, 89, 89, 101, 131, 131, 137, 168, 197, 197, 209, 209, 215, 216, 287, 287, 302, 369, 369, 392, 392, 441, 471, 575, 638, 638, 642, 671, 708]}, "(ζ, ζ, 0)": {"ζ = 0": [-43, -43, 0, 0, 0, 130, 137, 137, 144, 160, 161, 196, 220, 227, 259, 267, 277, 292, 366, 371, 406, 406, 417, 436, 567, 569, 637, 638, 686, 709], "ζ = 1/6*": [-49, 50, 58, 78, 81, 127, 130, 137, 139, 158, 160, 204, 223, 229, 252, 269, 277, 293, 367, 368, 407, 415, 416, 441, 567, 585, 637, 637, 685, 708], "ζ = 1/4*": [-47, 71, 78, 109, 109, 123, 124, 136, 145, 156, 164, 209, 222, 231, 235, 272, 286, 293, 367, 369, 406, 413, 423, 446, 567, 602, 637, 637, 682, 707], "ζ = 1/2": [-35, 85, 102, 111, 115, 125, 135, 140, 150, 163, 201, 205, 213, 227, 227, 284, 294, 300, 368, 379, 400, 403, 439, 458, 568, 638, 638, 644, 673, 701]}, "(0, 0, ζ)": {"ζ = 0": [-43, -43, 0, 0, 0, 130, 130, 137, 137, 144, 178, 196, 220, 220, 267, 267, 276, 292, 366, 366, 406, 406, 417, 451, 567, 569, 637, 637, 686, 706], "ζ = 1/2*": [56, 56, 93, 93, 113, 124, 129, 129, 141, 141, 176, 212, 222, 222, 232, 277, 277, 297, 366, 366, 402, 402, 430, 460, 572, 601, 637, 637, 681, 710], "ζ = 1": [89, 89, 89, 89, 101, 131, 131, 137, 168, 197, 197, 209, 209, 215, 216, 287, 287, 302, 369, 369, 392, 392, 441, 471, 575, 638, 638, 642, 671, 708]}}, "density_of_states": {"bin_width_cm-1": 40, "percent_of_modes": [1, 4, 14, 12, 7, 12, 4, 7, 0, 11, 3, 5, 0, 0, 4, 9, 1, 6, 0], "percent_imaginary": 0.4}, "mean_frequency_cm-1": null, "zero_point_energy_meV_per_atom": null, "vibrational_entropy_J_per_K_mol_atoms": null, "isochoric_heat_capacity_J_per_K_mol_atoms": null}, "structure": {"cell": {"a": 5.651, "c": 8.146}, "sites": [["Sr", "4d", 0, 0.5, 0.25], ["Mn", "2a", 0, 0, 0], ["Te", "2b", 0, 0, 0.5], ["O", "4e", 0, 0, 0.2627], ["O", "8h", 0.2168, 0.3093, 0]], "relaxed_in": "r²SCAN+U (U = 1.7 eV on Mn)", "starting_structure": "a calculated one from the Open Quantum Materials Database"}, "ground_state": {"method": "r²SCAN+U", "program": "our DFT code", "energy_above_hull_meV_per_atom": 0, "magnetic_order": "antiferromagnetic"}, "notes_on_the_results": {"notes": ["There are imaginary modes at 2 of the 4 wavevectors that were calculated. The lowest calculated mode is 43i cm⁻¹ at Γ. It has 91% of its kinetic energy on O. O moves furthest. So the crystal would distort at 0 K, unless zero-point motion prevents it. Heat can make such a structure stable, which harmonic phonons can't show.", "The sums over the modes don't count as values, since they need every mode to be real. With every imaginary mode, which is 0.4% of all, taken as a real one of the same size, the sums over the zone give a mean frequency of 311 cm⁻¹, a zero-point energy of 57.9 meV per atom, and at 298 K an entropy of 23.3 and a heat capacity of 20.1 J/(K·mol of atoms). The lowest gap in the spectrum runs from 312 to 364 cm⁻¹.", "The forces are those of its calculated antiferromagnetic order at 0 K."]}, "run_times": {"this_property": ["Our DFT code, r²SCAN+U single point, 47 runs (spin-polarised): from 12 s to 58 s (both of those: 20 atoms, 108 k-points) on 16 vCPUs, summing to 26 min.", "Our DFT code, PBEsol+U single point, 2 runs (20 atoms, spin-polarised): 10 s (36 k-points) and 21 s (150 k-points) on 4 vCPUs (AMD EPYC).", "Our DFT code, PBEsol+U relaxation (20 atoms, 36 k-points, spin-polarised, 5 steps): 8 s on 16 vCPUs (AMD EPYC).", "Our DFT code, PBEsol+U single point with band energies, 2 runs (20 atoms, 150 k-points, spin-polarised): 8 s (bands at 12 k-points) and 15 s (bands at 51 k-points) on 16 vCPUs (AMD EPYC).", "Our DFT code, PBEsol+U DFPT permittivity and Born charges with their ground state (20 atoms, 96 k-points, further k-points of its own for the field's response, spin-polarised): 52 s on 16 vCPUs (AMD EPYC).", "phonopy, phonon spectrum and thermal properties from given force constants (10 atoms): 5 s on 4 vCPUs (AMD EPYC).", "phonopy, phonon density of states from given force constants (10 atoms): 3 s on 4 vCPUs (AMD EPYC).", "phonopy, phonon dispersion from given force constants (10 atoms): 2 s on 4 vCPUs (AMD EPYC).", "Together these used 7.3 vCPU-hours."]}}